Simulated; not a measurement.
{"material": "amorphous SiO₂/largely crystalline HfO₂ with an oxide layer of 75% Al and 25% Ga", "family": "dipole layers between amorphous silica and largely crystalline hafnia", "design": {"dopant": "Ga", "codopant": "Al", "share": 75}, "added_cations_1e14_per_cm2": {"Al": 5.44, "Ga": 1.81}, "method": "Learned potentials made this structure. NEP89 quenched the two films, and PET-MAD relaxed them, and then, with every mass set to 25 u, melted the middle of the stack at 5000 K, held it at 3200 K for 4.5 ps, cooled it to 1400 K in 9 ps and then to 100 K, and relaxed it. r²SCAN at 500 eV (PAW, Γ point, dipole correction) then relaxed it for up to 12 steps, towards 0.12 eV/Å. Atoms tagged 0 stayed where the potentials put them, and those tagged 2 moved as one body. The undoped stacks' and crystalline oxides' values were calculated beforehand in the DFT code, with the same PAW files. A threshold shift is the vacuum step of a blank, which is the same stack with a layer of HfO₂, less this stack's.", "check_against_measurements": "This method missed its check: for six elements, differences between mean shifts were 0.32 V off, where 0.25 was allowed and predicting no change gives 0.44. That supports a large change's direction, and not its size. The other quantities are unchecked. Measured with Al alone, in other stacks: +40 mV for each 10¹⁴/cm² (Suarez-Segovia et al., IEEE Electron Device Letters), and +0.12 V for 0.56 nm of its oxide (Zheng et al., IEEE Transactions on Electron Devices, 2022). No measured shift was compared for Ga.", "limits": "There is no silicon channel, gate metal or fixed charge, and the layer was put at the interface by hand. The potentials have no explicit long-range electrostatics. PET-MAD's energies favour large dipoles more than r²SCAN's do, so it probably exaggerates differences between layers. The slab's free faces can set its gap. The melt's height is fixed by an assumed volume for each oxide, which the added thickness mostly repeats.", "note": "This is one small glass. Its step scatters from glass to glass by 0.6 to 1.2 V, depending on the layer, so only the mean of many is a prediction. A state's shares are as the DFT code divides it among the atoms, and another division would give other shares.", "zero_of_the_shifts": "The blank only adds HfO₂ to HfO₂, which should shift nothing, yet its vacuum step lies 0.26 ± 0.05 V from that of the stack with no layer, for an unknown cause. So the zero of these shifts is unsure by about that much, and those from the blank were mostly more negative than the measured ones.", "threshold_shift_of_all_cells_V": {"mean": 0.193, "standard_error": 0.076, "cells": 128, "mean_from_the_stack_with_no_layer": 0.458}, "r2SCAN": {"vacuum_step_hafnia_less_silica_eV": -1.887, "slab_gap_eV": 3.891, "highest_filled_state_shares": {"O": 0.94, "Si": 0.01, "Hf": 0.04, "Al": 0.02, "Ga": 0.0}, "lowest_empty_state_shares": {"O": 0.42, "Si": 0.01, "Hf": 0.54, "Al": 0.0, "Ga": 0.04}, "threshold_shift_V": 1.139, "largest_force_left_eV_per_angstrom": 0.115, "dopants": {"Al": {"effective_coordination_number": 4.16, "oxygen_bond_angstrom": 1.774, "share_of_its_oxygens_on_Si": 0.33, "share_of_its_oxygens_on_Hf": 0.44}, "Ga": {"effective_coordination_number": 3.44, "oxygen_bond_angstrom": 1.814, "share_of_its_oxygens_on_Si": 0.29, "share_of_its_oxygens_on_Hf": 0.57}}, "Si_O_Si_bridges": 44, "oxygens_on_one_Si": 8, "O_O_bonds": 0}, "structure_from_the_learned_potentials": {"cell_angstrom": [10.5, 10.5, 28.0], "elements": "O Si Si O Si Si O O O O O O O O Si Si O Si O O Si O Si O O O O O O O O O Si Si Si Si O Si O O O O O O O O O Si Si Si O O Si O Si Si Si O O Si O Si O O O O O O O O Si O O O O Hf O Hf Hf O O Hf O O Hf O O O O O O O O O Hf O O O O Hf Hf O Hf Hf Hf O O Hf O Hf O O Hf Hf Hf O Hf O Hf Hf O Hf O O O O O O O O O O O O Hf O O Hf O O Hf Hf O O Al O Al Al Al O O O Al Ga O O O O O Ga O Al O O", "tags": "00111101010010011110101010000111100000111001111110000100010111100000100121211221211121122222111212121221122221222221121211111112212111122221121211111111111111111111", "positions_angstrom": [[3.792, 8.636, 7.492], [7.759, 6.128, 5.759], [9.2, 1.121, 9.27], [4.312, 9.472, 14.489], [0.049, 8.727, 8.777], [2.019, 9.5, 10.887], [2.529, 9.743, 5.563], [4.14, 5.098, 9.676], [0.84, 8.974, 7.366], [9.659, 7.359, 8.822], [9.82, 1.981, 7.895], [0.315, 0.647, 5.875], [1.254, 8.551, 9.828], [5.934, 2.507, 5.469], [5.158, 8.145, 8.234], [5.292, 10.279, 13.433], [9.592, 2.016, 13.316], [3.139, 1.266, 8.942], [6.977, 4.339, 16.818], [5.305, 6.587, 7.851], [1.395, 4.201, 12.449], [7.894, 6.068, 7.37], [5.453, 5.286, 12.346], [7.062, 10.428, 5.423], [6.317, 3.232, 9.546], [6.581, 5.103, 5.311], [7.075, 1.338, 7.621], [5.059, 8.904, 5.186], [7.426, 7.683, 5.35], [5.106, 8.263, 9.836], [3.146, 8.575, 11.639], [5.622, 9.239, 12.194], [7.411, 4.143, 10.402], [0.003, 4.905, 5.898], [1.467, 10.311, 6.648], [2.9, 5.617, 5.692], [6.392, 8.9, 7.491], [5.436, 4.038, 5.776], [4.394, 3.955, 11.99], [4.74, 6.727, 12.151], [8.006, 3.211, 11.555], [0.161, 3.307, 5.745], [8.515, 2.015, 5.572], [6.578, 5.279, 11.202], [0.958, 9.936, 11.968], [9.935, 1.819, 10.554], [3.026, 2.73, 9.718], [9.502, 2.688, 11.896], [6.267, 1.721, 8.922], [7.073, 1.446, 6.003], [10.377, 5.223, 7.497], [4.625, 1.343, 8.2], [3.629, 8.592, 5.856], [8.564, 4.89, 9.517], [6.535, 8.962, 5.852], [9.963, 1.967, 6.275], [4.356, 5.309, 8.116], [2.094, 4.938, 11.154], [9.2, 5.596, 5.177], [3.318, 4.06, 10.596], [2.876, 0.164, 10.102], [4.701, 8.192, 11.405], [9.657, 10.064, 9.065], [1.372, 5.433, 5.224], [4.016, 4.548, 5.105], [2.956, 5.472, 7.318], [5.168, 4.098, 7.392], [2.117, 0.875, 7.722], [10.357, 4.079, 12.043], [3.246, 7.139, 5.285], [9.157, 5.873, 8.35], [7.577, 1.064, 9.793], [4.24, 7.408, 22.895], [7.646, 6.393, 19.001], [0.743, 10.222, 22.85], [6.03, 0.144, 18.796], [4.199, 1.144, 19.075], [0.742, 3.603, 21.36], [4.243, 8.854, 21.373], [0.69, 1.173, 18.509], [5.994, 5.018, 20.878], [2.381, 5.197, 18.799], [5.907, 9.235, 17.408], [4.175, 9.106, 19.209], [4.242, 3.602, 21.362], [3.827, 6.785, 15.434], [1.378, 0.509, 14.41], [5.994, 10.268, 20.888], [0.741, 4.968, 22.835], [7.74, 10.222, 22.849], [7.744, 4.969, 22.835], [2.492, 5.016, 20.879], [7.636, 3.839, 19.205], [2.941, 1.017, 16.948], [2.547, 10.383, 18.696], [7.74, 2.164, 22.891], [9.661, 9.163, 17.339], [7.74, 7.409, 22.893], [4.535, 1.082, 12.849], [5.991, 6.264, 22.465], [7.818, 7.964, 17.416], [4.24, 2.162, 22.893], [0.742, 8.856, 21.375], [2.723, 4.962, 15.581], [7.853, 2.56, 17.243], [2.493, 2.488, 21.078], [9.492, 7.741, 21.083], [7.742, 8.855, 21.374], [9.491, 10.268, 20.893], [6.083, 5.219, 18.655], [5.991, 7.741, 21.082], [2.491, 10.269, 20.89], [9.491, 6.263, 22.465], [9.49, 1.021, 22.474], [2.492, 6.264, 22.465], [2.491, 8.802, 17.264], [9.39, 5.218, 18.775], [0.742, 2.164, 22.89], [9.575, 10.443, 18.843], [5.991, 1.017, 22.472], [1.828, 6.114, 16.956], [0.666, 7.749, 17.625], [9.462, 6.624, 17.262], [7.717, 8.544, 15.604], [0.763, 3.861, 19.257], [4.499, 4.45, 16.513], [7.947, 1.156, 18.733], [9.491, 2.489, 21.079], [4.246, 10.22, 22.847], [9.58, 3.634, 17.471], [4.243, 4.968, 22.835], [4.158, 6.389, 18.699], [0.719, 6.431, 19.157], [0.823, 9.146, 19.252], [4.365, 7.92, 17.425], [9.493, 5.016, 20.877], [5.99, 2.489, 21.079], [7.74, 3.603, 21.36], [2.492, 7.742, 21.083], [4.283, 3.856, 19.162], [4.153, 2.565, 17.547], [2.492, 1.019, 22.473], [7.773, 9.173, 19.204], [0.742, 7.408, 22.894], [8.009, 10.117, 14.963], [6.645, 0.218, 14.127], [0.667, 9.605, 13.631], [0.656, 2.802, 17.682], [3.682, 2.509, 13.142], [6.084, 6.687, 16.956], [8.582, 1.2, 15.905], [0.622, 2.267, 15.941], [2.173, 1.559, 15.464], [5.903, 5.333, 15.649], [1.772, 4.956, 13.847], [5.943, 1.724, 17.291], [5.88, 5.04, 13.872], [2.271, 3.658, 17.319], [9.604, 10.052, 14.263], [3.119, 8.158, 14.401], [2.132, 2.751, 12.422], [10.107, 1.267, 14.778], [3.33, 2.79, 14.881], [1.373, 8.158, 14.311]]}, "structure_after_r2SCAN": {"cell_angstrom": [10.5, 10.5, 28.0], "elements": "O Si Si O Si Si O O O O O O O O Si Si O Si O O Si O Si O O O O O O O O O Si Si Si Si O Si O O O O O O O O O Si Si Si O O Si O Si Si Si O O Si O Si O O O O O O O O Si O O O O Hf O Hf Hf O O Hf O O Hf O O O O O O O O O Hf O O O O Hf Hf O Hf Hf Hf O O Hf O Hf O O Hf Hf Hf O Hf O Hf Hf O Hf O O O O O O O O O O O O Hf O O Hf O O Hf Hf O O Al O Al Al Al O O O Al Ga O O O O O Ga O Al O O", "tags": "00111101010010011110101010000111100000111001111110000100010111100000100121211221211121122222111212121221122221222221121211111112212111122221121211111111111111111111", "positions_angstrom": [[3.792, 8.636, 7.492], [7.759, 6.128, 5.759], [9.17, 1.11, 9.249], [4.179, 9.439, 14.428], [0.05, 8.719, 8.769], [2.022, 9.498, 10.835], [2.529, 9.743, 5.563], [4.128, 5.092, 9.664], [0.84, 8.974, 7.366], [9.651, 7.359, 8.83], [9.82, 1.981, 7.895], [0.315, 0.647, 5.875], [1.282, 8.521, 9.79], [5.934, 2.507, 5.469], [5.158, 8.145, 8.234], [5.181, 10.258, 13.404], [9.506, 2.07, 13.265], [3.142, 1.252, 8.918], [6.959, 4.316, 16.61], [5.305, 6.587, 7.851], [1.314, 4.212, 12.312], [7.894, 6.068, 7.37], [5.392, 5.26, 12.219], [7.062, 10.428, 5.423], [6.294, 3.219, 9.501], [6.581, 5.103, 5.311], [7.075, 1.338, 7.621], [5.059, 8.904, 5.186], [7.426, 7.683, 5.35], [5.082, 8.283, 9.832], [3.121, 8.584, 11.652], [5.593, 9.197, 12.211], [7.373, 4.144, 10.341], [0.003, 4.905, 5.898], [1.467, 10.311, 6.648], [2.9, 5.617, 5.692], [6.392, 8.9, 7.491], [5.436, 4.038, 5.776], [4.324, 3.928, 11.893], [4.668, 6.697, 12.088], [7.917, 3.226, 11.528], [0.161, 3.307, 5.745], [8.515, 2.015, 5.572], [6.516, 5.3, 11.083], [0.922, 9.97, 11.854], [9.878, 1.841, 10.524], [2.978, 2.722, 9.647], [9.422, 2.716, 11.837], [6.25, 1.7, 8.91], [7.073, 1.446, 6.003], [10.377, 5.223, 7.497], [4.625, 1.343, 8.2], [3.629, 8.592, 5.856], [8.561, 4.873, 9.498], [6.535, 8.962, 5.852], [9.963, 1.967, 6.275], [4.356, 5.309, 8.116], [2.018, 4.94, 11.022], [9.2, 5.596, 5.177], [3.249, 4.05, 10.513], [2.914, 0.144, 10.076], [4.671, 8.178, 11.389], [9.662, 10.058, 9.072], [1.372, 5.433, 5.224], [4.016, 4.548, 5.105], [2.956, 5.472, 7.318], [5.168, 4.098, 7.392], [2.117, 0.875, 7.722], [10.27, 4.112, 11.945], [3.246, 7.139, 5.285], [9.157, 5.873, 8.35], [7.544, 1.032, 9.788], [4.166, 7.368, 22.655], [7.565, 6.348, 18.764], [0.668, 10.183, 22.61], [5.953, 0.102, 18.569], [4.118, 1.109, 18.862], [0.668, 3.563, 21.12], [4.168, 8.814, 21.133], [0.616, 1.137, 18.291], [5.92, 4.978, 20.638], [2.316, 5.169, 18.581], [5.853, 9.204, 17.176], [4.112, 9.073, 18.962], [4.167, 3.562, 21.122], [3.74, 6.754, 15.212], [1.251, 0.414, 14.322], [5.92, 10.228, 20.648], [0.667, 4.928, 22.595], [7.665, 10.182, 22.61], [7.67, 4.929, 22.595], [2.418, 4.977, 20.639], [7.548, 3.79, 18.976], [2.865, 0.975, 16.74], [2.468, 10.334, 18.459], [7.665, 2.124, 22.651], [9.58, 9.111, 17.103], [7.665, 7.369, 22.654], [4.403, 1.021, 12.754], [5.917, 6.224, 22.225], [7.756, 7.913, 17.189], [4.166, 2.122, 22.653], [0.668, 8.816, 21.135], [2.687, 4.938, 15.395], [7.776, 2.518, 17.073], [2.418, 2.448, 20.838], [9.418, 7.702, 20.844], [7.667, 8.816, 21.134], [9.416, 10.228, 20.654], [5.994, 5.175, 18.429], [5.917, 7.701, 20.842], [2.417, 10.229, 20.651], [9.417, 6.223, 22.225], [9.416, 0.981, 22.234], [2.417, 6.224, 22.225], [2.415, 8.75, 17.037], [9.314, 5.178, 18.538], [0.667, 2.125, 22.65], [9.498, 10.405, 18.599], [5.917, 0.977, 22.232], [1.747, 6.064, 16.741], [0.591, 7.697, 17.386], [9.391, 6.563, 17.029], [7.635, 8.461, 15.368], [0.696, 3.826, 19.028], [4.466, 4.424, 16.335], [7.864, 1.12, 18.562], [9.416, 2.449, 20.84], [4.171, 10.18, 22.607], [9.507, 3.574, 17.276], [4.168, 4.928, 22.596], [4.079, 6.362, 18.456], [0.643, 6.4, 18.934], [0.736, 9.106, 19.013], [4.305, 7.893, 17.176], [9.418, 4.977, 20.638], [5.916, 2.449, 20.839], [7.666, 3.564, 21.121], [2.418, 7.703, 20.843], [4.22, 3.82, 18.943], [4.083, 2.514, 17.336], [2.417, 0.979, 22.233], [7.709, 9.131, 18.969], [0.667, 7.369, 22.654], [7.91, 10.071, 14.811], [6.491, 0.262, 14.142], [0.532, 9.558, 13.475], [0.594, 2.77, 17.478], [3.613, 2.496, 12.991], [6.005, 6.653, 16.732], [8.551, 1.092, 15.815], [0.558, 2.263, 15.748], [2.086, 1.528, 15.274], [5.881, 5.283, 15.462], [1.712, 4.971, 13.69], [5.878, 1.693, 17.087], [5.849, 4.958, 13.716], [2.221, 3.618, 17.122], [9.454, 10.036, 14.023], [2.97, 8.139, 14.236], [2.057, 2.762, 12.287], [10.024, 1.213, 14.655], [3.257, 2.765, 14.72], [1.224, 8.104, 14.155]]}, "run_times": ["melt and quench of 2 cells with the learned potential PET-MAD, 64 runs (164 atoms): 2,020 to 6,448 s each on 4 vCPUs (AMD EPYC, Intel Xeon).", "r²SCAN relaxation, 128 runs (164 atoms): 102 to 666 s each on 16 vCPUs (AMD EPYC, Intel Xeon).", "HSE06 single point, 4 runs (164 atoms): 408 to 1,128 s each on 16 vCPUs (AMD EPYC, Intel Xeon)."]}